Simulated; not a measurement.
{"material": "A free film of tetragonal (P4₂/nmc) Hf0.5Zr0.5O2 with (101) faces, 6 layers of cations thick, at its crystal's own lattice, bare, doped with 1 × (2 Nd for Hf and 1 O vacancy) in the cell", "series": ["A free film of tetragonal (P4₂/nmc) Hf0.5Zr0.5O2 with (101) faces, 6 layers of cations thick, at its crystal's own lattice, bare, doped with 1 × (a dopant's neutral group) in the cell. What changes is the dopant.", "A free film of a compound in the phase tetragonal (P4₂/nmc) with (101) faces, 6 layers of cations thick, at its crystal's own lattice, bare, doped with 1 × (2 Nd for the host's cation and 1 O vacancy) in the cell. What changes is the compound.", "A free film of Hf0.5Zr0.5O2, 6 layers of cations thick, with 4 in each, at its crystal's own lattice, doped with 1 × (2 Nd for Hf and 1 O vacancy) in the cell. What changes is the phase and its face."], "method": "Plane-wave PAW DFT in VASP 6.6.1, with static nuclei and a 600 eV cutoff, on a neutral periodic film of Zr12Hf10Nd2O47 with 14 Å of vacuum and a dipole correction. It was cut from the crystal's r²SCAN+rVV10 structure (indexed on a cell of 3.580, 3.580 and 5.181 Å at 90.0°, 90.0° and 90.0°), with a face of 7.159 × 7.243 Å at 60.4°. Hf and Zr fill alternate planes, which cross the film. The 4f shell of Nd is held in the core. Energies are on a 1×2 k-mesh that is shifted off Γ. Levels are on a 2×2 one with Γ, which can miss a band's edge, and so are HSE06's energies, as differences from r²SCAN+rVV10's. One-shot HSE06 is HSE06's energy and levels on r²SCAN+rVV10's orbitals, without self-consistency. There is no vibrational energy, substrate or electrode. The cell has 24 cation sites, 4 in each layer, so the dopants aren't dilute. At each depth the learned potential PET-MAD, with an electrostatic term of ours, searched their sites and surroundings, from the undoped film's r²SCAN+rVV10 structure. The dopants stay in the named layers of cations, or for an anion beside them, and anything that only balances their charge may lie about a layer further. The middle is only 2 layers under a face's, so it isn't the bulk. It is both central layers, which dopants may share, so the sign of the vacuum's step there can depend on which the search took. A dopant may also take a Zr's place, and that Zr then takes a nearby Hf's in its layer. r²SCAN+rVV10 relaxed the lowest few, with every atom free and steps from PET-MAD, and the other functionals' values are single points on the lowest that keeps the phase, or failing that the lowest. For the solution energy the undoped film takes up 2 cations of hexagonal Nd2O3 and gives off 2 cations of monoclinic HfO2. By our own mark, a doped film keeps its phase if the bonds of the half of its cations that lie furthest from the dopants are, as vectors, within 0.16 Å of the undoped film's on average.", "known_errors": ["r²SCAN+rVV10's segregation energies, against 4 estimated from annealed surfaces (Y in ZrO2 and Al2O3, Ca in MgO and Mg in Al2O3): 143% off on average (our mark is 50%), and 3 are too large in size; 4 of 4 have the right sign. This missed our marks. Their trends across dopants, and the solution energies, are unchecked.", "The crystals' ionisation energies in HSE06, one-shot or self-consistent, against 9 from photoemission on oxides and GaN: 7% off on average (our mark is 10%), and 3 are too large in size; the changes between them are 71% off (mark 50%), and 24 of 27 go the right way. This missed our marks.", "A search with twice the effort, from another seed, found a lower form, by over 0.05 eV a cell, in 3 of 35 of the dopants' depths that keep their phase. The largest gain was 1.05 eV a cell, or 70% of their mean solution energy.", "In PBEsol, Quantum ESPRESSO's energies for each area differ from VASP's by 1.1% on average, in 82 of our bare films.", "On average over the 306 of our bare Hf0.5Zr0.5O2 films that had both, one-shot HSE06 differs from self-consistent HSE06 by 0.2% in the energy for each area, +0.05 eV (+0.6%) in the ionisation energy and +0.13 eV (+2.4%) in the gap.", "A dopant's own empty level may be further off. One-shot gaps are wider than self-consistent ones by 10% in TiO2, 32% in CeO2, and within 5% of them in our other compounds that had both.", "A doped film often has several nearly tied forms, and which is lowest can change the vacuum's step by 1 eV, or as much as its whole size."], "doubts": ["Some of these results are doubtful; see the notes after them."], "thickness_at_the_crystal's_density_nm": 1.77, "segregation_energy_eV_per_Nd": {"about": "The film's energy with the dopants there, over that with them in its middle.", "in the top layer": {"r²SCAN+rVV10": -0.594, "r²SCAN": -0.503, "PBEsol": -0.513, "LDA": -0.672, "one-shot HSE06": -0.432, "methods_agree_on_the_sign": "yes"}, "in the second layer": {"r²SCAN+rVV10": -0.123, "r²SCAN": -0.07, "PBEsol": -0.128, "LDA": -0.229, "one-shot HSE06": -0.023, "methods_agree_on_the_sign": "too close to tell"}}, "about_the_edges": "Against the vacuum beside each face. The film's own edges are its last filled and first empty levels, wherever in the film they lie.", "the_undoped_film's_own_edges_eV": {"r²SCAN+rVV10": {"top": {"ionisation_energy": 7.13, "electron_affinity": 2.75}, "bottom": {"ionisation_energy": 7.14, "electron_affinity": 2.77}, "gap": 4.37}, "one-shot HSE06": {"top": {"ionisation_energy": 7.87, "electron_affinity": 2.24}, "bottom": {"ionisation_energy": 7.89, "electron_affinity": 2.26}, "gap": 5.63}}, "about_the_sites": "Coordinations are Hoppe's effective ones, with their weighted bond lengths, and charges are Bader's. A vacancy's place is the undoped film's O site that is left over when the others are paired with the doped film's anions. Those often move so that two or more sites share the vacancy, and another of them, a few Å away, could then as well have been given.", "with_the_dopants": {"in the top layer": {"search": "PET-MAD relaxed 804 starts, of which 225 left the phase, and r²SCAN+rVV10 relaxed 4. Of PET-MAD's starts, 8 came from the forms that like dopants or hosts take. The others ended -0.20 (out of the phase), +0.00 and +0.00 eV from this one.", "r²SCAN+rVV10_change_in_the_bonds_far_from_them_A": 0.02, "that_change_in_each_layer_from_the_top_A": [0.43, 0.43, 0.1, 0.03, 0.01, 0.01], "solution_energy_eV_per_Nd": {"r²SCAN+rVV10": -1.064, "r²SCAN": -1.072, "PBEsol": -1.038, "LDA": -1.109, "one-shot HSE06": -1.155, "methods_agree_on_the_sign": "yes"}, "change_from_the_undoped_film_in_the_top's_vacuum_over_the_bottom's_eV": {"r²SCAN+rVV10": -0.26, "r²SCAN": -0.26, "PBEsol": -0.28, "LDA": -0.3}, "the_film's_own_edges_eV": {"r²SCAN+rVV10": {"top": {"ionisation_energy": 6.86, "electron_affinity": 2.48}, "bottom": {"ionisation_energy": 7.15, "electron_affinity": 2.77}, "gap": 4.38}, "one-shot HSE06": {"top": {"ionisation_energy": 7.61, "electron_affinity": 2.05}, "bottom": {"ionisation_energy": 7.89, "electron_affinity": 2.33}, "gap": 5.56}}, "r²SCAN+rVV10_sites": [{"what": "Nd", "depth_under_the_top_layer_A": 0.02, "coordination": 6.6, "bond_A": 2.402, "bader_charge_e": 2.17}, {"what": "Nd", "depth_under_the_top_layer_A": 0.02, "distances_to_those_before_A": [3.55], "coordination": 6.6, "bond_A": 2.402, "bader_charge_e": 2.17}, {"what": "O vacancy", "depth_under_the_top_layer_A": 2.17, "distances_to_those_before_A": [4.1, 4.1]}]}, "in the second layer": {"search": "PET-MAD relaxed 805 starts, of which 141 left the phase, and r²SCAN+rVV10 relaxed 4. Of PET-MAD's starts, 9 came from the forms that like dopants or hosts take. The others ended -0.05 (out of the phase), +0.00 and +0.00 eV from this one.", "r²SCAN+rVV10_change_in_the_bonds_far_from_them_A": 0.05, "that_change_in_each_layer_from_the_top_A": [0.53, 0.39, 0.16, 0.08, 0.04, 0.04], "solution_energy_eV_per_Nd": {"r²SCAN+rVV10": -0.593, "r²SCAN": -0.639, "PBEsol": -0.653, "LDA": -0.667, "one-shot HSE06": -0.747, "methods_agree_on_the_sign": "yes"}, "change_from_the_undoped_film_in_the_top's_vacuum_over_the_bottom's_eV": {"r²SCAN+rVV10": -1.29, "r²SCAN": -1.29, "PBEsol": -1.18, "LDA": -1.19}, "the_film's_own_edges_eV": {"r²SCAN+rVV10": {"top": {"ionisation_energy": 5.85, "electron_affinity": 2.07}, "bottom": {"ionisation_energy": 7.15, "electron_affinity": 3.38}, "gap": 3.77}, "one-shot HSE06": {"top": {"ionisation_energy": 6.59, "electron_affinity": 1.6}, "bottom": {"ionisation_energy": 7.9, "electron_affinity": 2.9}, "gap": 5.0}}, "r²SCAN+rVV10_sites": [{"what": "Nd", "depth_under_the_top_layer_A": 3.03, "coordination": 7.7, "bond_A": 2.401, "bader_charge_e": 2.17}, {"what": "Nd", "depth_under_the_top_layer_A": 3.08, "distances_to_those_before_A": [3.59], "coordination": 7.7, "bond_A": 2.386, "bader_charge_e": 2.16}, {"what": "O vacancy", "depth_under_the_top_layer_A": 0.87, "distances_to_those_before_A": [4.0, 4.2]}]}, "in the middle": {"search": "PET-MAD relaxed 499 starts, of which 476 left the phase, and r²SCAN+rVV10 relaxed 3. Of PET-MAD's starts, 12 came from the forms that like dopants or hosts take. The others ended +1.73 (out of the phase) and +1.73 (out of the phase) eV from this one.", "r²SCAN+rVV10_change_in_the_bonds_far_from_them_A": 0.51, "that_change_in_each_layer_from_the_top_A": [0.49, 0.46, 0.45, 0.56, 0.58, 0.55], "solution_energy_eV_per_Nd": {"r²SCAN+rVV10": -0.47, "r²SCAN": -0.569, "PBEsol": -0.525, "LDA": -0.438, "one-shot HSE06": -0.723, "methods_agree_on_the_sign": "yes"}, "change_from_the_undoped_film_in_the_top's_vacuum_over_the_bottom's_eV": {"r²SCAN+rVV10": -0.42, "r²SCAN": -0.42, "PBEsol": -0.38, "LDA": -0.39}, "the_film's_own_edges_eV": {"r²SCAN+rVV10": {"top": {"ionisation_energy": 6.51, "electron_affinity": 2.41}, "bottom": {"ionisation_energy": 6.95, "electron_affinity": 2.85}, "gap": 4.1}, "one-shot HSE06": {"top": {"ionisation_energy": 7.26, "electron_affinity": 1.94}, "bottom": {"ionisation_energy": 7.7, "electron_affinity": 2.38}, "gap": 5.32}}, "r²SCAN+rVV10_sites": [{"what": "Nd", "depth_under_the_top_layer_A": 9.16, "coordination": 7.8, "bond_A": 2.435, "bader_charge_e": 2.19}, {"what": "Nd", "depth_under_the_top_layer_A": 6.15, "distances_to_those_before_A": [3.68], "coordination": 7.6, "bond_A": 2.4, "bader_charge_e": 2.18}, {"what": "O vacancy", "depth_under_the_top_layer_A": 9.6, "distances_to_those_before_A": [4.16, 4.03]}]}}, "r²SCAN+rVV10_structure_with_the_dopants_in_the_top_layer": {"cell_A": [[7.159, 0.0, 0.0], [3.58, 6.297, 0.0], [0.0, 0.0, 30.6]], "fractional_positions": {"O": "0.6056 0.2932 0.7710; 0.1291 0.7288 0.7660; 0.6468 0.7288 0.7660; 0.0981 0.3084 0.7579; 0.7914 0.9220 0.7101; 0.3125 0.8793 0.7041; 0.3254 0.4525 0.7015; 0.7265 0.4521 0.7015; 0.9551 0.5938 0.6639; 0.4669 0.0880 0.6563; 0.9494 0.0880 0.6562; 0.1175 0.2695 0.6170; 0.5788 0.3465 0.6165; 0.1617 0.7300 0.6147; 0.6127 0.7301 0.6147; 0.7735 0.9578 0.5755; 0.2762 0.9514 0.5678; 0.8099 0.4022 0.5616; 0.2920 0.4025 0.5616; 0.4453 0.6140 0.5250; 0.9341 0.6357 0.5235; 0.4827 0.0568 0.5152; 0.9646 0.0570 0.5151; 0.6097 0.2842 0.4757; 0.1109 0.2830 0.4755; 0.1443 0.7215 0.4681; 0.6381 0.7220 0.4679; 0.7797 0.9450 0.4290; 0.2769 0.9499 0.4286; 0.8107 0.3843 0.4190; 0.3093 0.3844 0.4189; 0.9478 0.6081 0.3800; 0.4487 0.6075 0.3799; 0.4781 0.0500 0.3722; 0.9758 0.0504 0.3721; 0.1154 0.2731 0.3318; 0.6144 0.2745 0.3315; 0.1445 0.7143 0.3236; 0.6457 0.7145 0.3235; 0.2850 0.9340 0.2859; 0.7849 0.9354 0.2854; 0.8134 0.3776 0.2778; 0.3123 0.3780 0.2778; 0.4519 0.6005 0.2353; 0.9508 0.6021 0.2351; 0.4778 0.0468 0.2291; 0.9811 0.0468 0.2290", "Zr": "0.4590 0.5865 0.7444; 0.9470 0.6109 0.7369; 0.7985 0.9072 0.6425; 0.2786 0.9467 0.6380; 0.6222 0.2598 0.5445; 0.1257 0.2528 0.5418; 0.9578 0.5881 0.4485; 0.4611 0.5819 0.4479; 0.2970 0.9102 0.3532; 0.7977 0.9087 0.3525; 0.6336 0.2353 0.2589; 0.1357 0.2310 0.2587", "Nd": "0.9500 0.1005 0.7391; 0.4540 0.1002 0.7391", "Hf": "0.2846 0.4180 0.6378; 0.8018 0.4179 0.6378; 0.6201 0.7573 0.5443; 0.1268 0.7573 0.5442; 0.4598 0.0870 0.4475; 0.9572 0.0871 0.4475; 0.7946 0.4151 0.3510; 0.2939 0.4151 0.3510; 0.1282 0.7474 0.2561; 0.6288 0.7473 0.2560"}}, "notes_on_the_results": {"doubts": ["The film with the dopants in the top layer is only metastable. Another, in which the bonds far from them change by 0.48 Å, lies 0.20 eV a cell lower in r²SCAN+rVV10. No barrier towards the lower film was calculated, so this one may only rest on a shoulder on the way there.", "The film with the dopants in the second layer is only metastable. Another, in which the bonds far from them change by 0.36 Å, lies 0.05 eV a cell lower in r²SCAN+rVV10. No barrier towards the lower film was calculated, so this one may only rest on a shoulder on the way there.", "No film that was relaxed with the dopants in the middle keeps its phase: the bonds far from them change by 0.51 Å. So the values there, and the segregation energies that count from them, include that rearrangement of the film, and depend on the search.", "The undoped film may have such a lower form too, whether or not its own record has found one, so this doesn't show that the dopants cause it."]}, "run_times": ["a crystal's r²SCAN+rVV10 relaxation in VASP, with steps from PET-MAD, 2 runs (12 atoms): 246 to 473 s each on 16 vCPUs (AMD EPYC).", "a search of the faces with the learned potential PET-MAD, 2 runs (72 atoms): 333 to 535 s each on 16 vCPUs (AMD EPYC).", "a film's r²SCAN+rVV10 relaxation in VASP, with steps from PET-MAD, 18 runs (71 to 72 atoms): 831 to 2,398 s each on 16 vCPUs (AMD EPYC, Intel Xeon).", "a search of the dopants' sites with the learned potential PET-MAD, 12 runs (71 atoms): 370 to 691 s each on 32 vCPUs (AMD EPYC, Intel Xeon).", "a search of the dopants' sites with the learned potential PET-MAD, 5 runs (71 atoms): 31 to 165 s each on 8 vCPUs (AMD EPYC, Intel Xeon).", "a film's single points in VASP, in r²SCAN+rVV10, r²SCAN, PBEsol and the LDA, with Bader's charges by critic2, 4 runs (71 to 72 atoms): 1,402 to 1,876 s each on 16 vCPUs (AMD EPYC).", "a film's one-shot HSE06 single point in VASP, after one in r²SCAN+rVV10, 4 runs (71 to 72 atoms): 1,153 to 1,492 s each on 32 vCPUs (AMD EPYC).", "a crystal's single points in VASP, in r²SCAN+rVV10, r²SCAN, PBEsol and the LDA, with Bader's charges by critic2, 2 runs (5 to 12 atoms): 89 to 261 s each on 8 vCPUs (AMD EPYC).", "a crystal's one-shot HSE06 single point in VASP, after one in r²SCAN+rVV10, 3 runs (5 to 12 atoms): 54 to 313 s each on 8 vCPUs (AMD EPYC).", "a crystal's r²SCAN+rVV10 relaxation in VASP, with steps from PET-MAD (5 atoms): 235 s on 8 vCPUs (AMD EPYC).", "a crystal's single points in VASP, in r²SCAN+rVV10, r²SCAN, PBEsol and the LDA, with Bader's charges by critic2 (12 atoms): 176 s on 16 vCPUs (AMD EPYC)."]}